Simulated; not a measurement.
{"formula": "Sc6RhO12", "space_group": "R-3", "property": "altermagnetism and spin splitting", "method": {"name": "r²SCAN", "program": "dft", "known_error": "Its classing of a given order agreed with a second analysis for all 137 antiferromagnets in our tests, so it is as sure as the calculated order and structure."}, "notes": ["These values belong to the calculated collinear order, which may well not be the real one, and another order would have others.", "The remaining notes are on the crystal's structure and ground state.", "r²SCAN can choose the wrong magnetic order, or give one to a crystal that really has none."], "caution": "The crystal's structure or ground state is in some doubt; see the notes after the results.", "structure": {"cell": {"a": 9.207, "c": 8.731}, "sites": [["Sc", "18f", 0.0357, 0.2512, 0.6404], ["Rh", "3a", 0, 0, 0], ["O", "18f", 0.026, 0.218, 0.3956], ["O", "18f", 0.029, 0.1891, 0.8816]], "relaxed_in": "r²SCAN", "starting_structure": "a calculated one from the Alexandria database"}, "values": {"is_altermagnet": false, "largest_spin_moment_within_a_sphere_μB": 1.25}, "ground_state": {"method": "r²SCAN", "program": "dft", "energy_above_hull_meV_per_atom": 68, "magnetic_order": "antiferromagnetic"}, "notes_on_the_results": {"notes": ["In the calculated order, spins are opposed in 1/3 of the Rh–Rh pairs at 6.06 Å and in 2/3 at 7.88 Å. The real crystal's pattern can be another.", "It isn't an altermagnet, since a translation takes one spin's atoms to the other's, which makes the two spins' bands the same at every k-point. None of the orders that were searched is one.", "The remaining notes are on the crystal's structure and ground state.", "Without a U, the gap in r²SCAN of a compound with moments on an open d shell can be several times too narrow.", "The ground state leaves out spin–orbit coupling, which is strong on Rh, and can change or remove the moments, and with them the order and any gap."]}}